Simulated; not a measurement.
{"formula": "BaPd5Au7", "space_group": "Imm2", "property": "orbital make-up of the electronic states", "method": {"name": "r²SCAN, with Löwdin's projections of the states", "program": "our DFT code", "known_error": "In our tests on 61 crystals, our DFT code and VASP agreed within 0.05 eV on a centre and 1 point on a share nine times in ten, but another choice of orbitals often changes a share by 10 to 60% of itself, and typically moves a centre by 0.1 eV, or by 0.3 for an early metal's d and 0.7 for a metal's p."}, "notes": ["Our DFT code projects the states on free atoms' orbitals, made orthogonal by Löwdin's method, and our own script averages over energy, so counts and shares are approximate.", "A shell's centre is the mean energy of the middle 80% of its filled states, over all its element's atoms, and its marks are the means around their 10% and 90% points. Its count includes its share of the bonds, so a formally empty shell has one too.", "Energies are from the Fermi level, and states are counted down to −12 eV, or −17 for Ba 5p. A shell may have gaps between its marks, so its centre is a mean and needn't be a level. Weight in a distant band can pull a mark far out, and the centre too.", "Densities of states are of both spins, and are converged to about 5%, except beside narrow peaks and in dips. Those at the Fermi level are averaged over about 0.1 eV, so beside a steep edge they take in its tail.", "The rest of the states lies in shells that aren't named, such as most elements' outer s, or in no orbital, as between the atoms. Most metals' empty p shells aren't projected on, so their neighbours' counts and shares take in part of that weight.", "The empty d shell of Ba is projected on for the shares, and not for the counts.", "The d shell of Ba is wide enough to take in part of the neighbours' states, so its weight at the Fermi level can be too high.", "These states are calculated without spin–orbit coupling, which would split Au 5d and Ba 5p."], "values": {"filled_shells": {"Ba 5p": {"electrons_per_atom": 6.0, "centre_eV": -12.94, "lower_mark_eV": -13.0, "upper_mark_eV": -11.7}, "Pd 4d": {"electrons_per_atom": 9.4, "centre_eV": -2.3, "lower_mark_eV": -4.8, "upper_mark_eV": -0.8}, "Au 5d": {"electrons_per_atom": 9.8, "centre_eV": -3.95, "lower_mark_eV": -5.5, "upper_mark_eV": -1.8}}, "states_at_the_fermi_level_per_eV_per_atom": 0.41, "mean_states_per_eV_per_atom_in_ranges_from_the_fermi_level": {"−1.5 to 0 eV": 1.13, "−0.3 to 0 eV": 0.5, "0 to 0.3 eV": 0.38, "0 to 1.5 eV": 0.3}, "shares_at_the_fermi_level_percent": {"Pd 4d": 53, "Au 5d": 14, "Ba 5d": 4, "the rest": 30}, "states_at_the_fermi_level_per_eV_per_atom_of_its_element": {"Ba 5d": 0.19, "Pd 4d": 0.56, "Au 5d": 0.1}}, "structure": {"cell": {"a": 5.491, "b": 9.361, "c": 9.354}, "sites": [["Ba", "2a", 0, 0, 0], ["Pd", "2b", 0, 0.5, 0.2653], ["Pd", "8e", 0.2502, 0.2496, 0.7514], ["Au", "2a", 0, 0, 0.3473], ["Au", "2a", 0, 0, 0.6595], ["Au", "2b", 0, 0.5, 0.7265], ["Au", "4d", 0, 0.2754, 0.5005], ["Au", "4d", 0, 0.3483, 0.0025]], "relaxed_in": "r²SCAN", "starting_structure": "a calculated one from the Alexandria database"}, "ground_state": {"method": "r²SCAN", "program": "our DFT code", "energy_above_hull_meV_per_atom": 53, "magnetic_order": "none"}, "notes_on_the_results": {"notes": ["Within 1.5 eV of the Fermi level the density of states, per eV and atom and averaged over about 0.1 eV, is highest (2.04) at the lower end of that range. Within 1.5 eV of the Fermi level it is lowest (0.20) at +1.20 eV."]}, "run_times": {"this_property": ["Our DFT code, r²SCAN single point with density of states, 2 runs (13 atoms, 8×8×8 k-mesh, 14×14×14 k-mesh for the density of states): 3.5 to 3.8 min each on 16 vCPUs (Intel Xeon).", "Of these, the runs added for the analysis of the shells (methods run: r²SCAN) used 61 vCPU-minutes.", "Of these, the runs added for the analysis of the Fermi level (methods run: r²SCAN) used 56 vCPU-minutes.", "A calculation may also rest on runs that weren't added for it."]}}